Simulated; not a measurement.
{"fragment": "NH2NH", "formula": "H3N2", "covered_by": "O*, 15 in the cell, or 13.5 a nm²", "face": "Mo(321)", "about": "Part of a network of reactions for the thermal atomic layer deposition of Mo on itself. The slab was cut from the crystal at rev-vdW-DF2's lattice (a = 3.149 Å), and is 8.2 Å thick, with its lowest 45% of atoms held. It has narrow (110) terraces, between close-packed steps. In rev-vdW-DF2's tests of this slab with Cl, CO and an adatom, a finer k-mesh than the energies' moved an energy of adsorption by up to 0.02 eV (0.9%), a wider cell (where the site was the same) by 0.010 eV (0.5%), and more held layers by 0.007 eV (0.4%), where the percentages are of those energies' mean size.", "method": "Plane-wave PAW DFT in our DFT code. rev-vdW-DF2 made the structures and vibrations, from starts that learned potentials proposed, and r²SCAN+rVV10, optB88-vdW and RPBE are single points on those structures. optB88-vdW is close kin to rev-vdW-DF2, so their agreement shows little. RPBE has no dispersion, so it binds large fragments too weakly, to the slab and to each other. A star marks what is adsorbed. Energies are electronic, with no zero-point energy unless they say so. PET-MAD ran with D3 dispersion. The slab is Mo66, with its lowest 30 atoms held, in a cell of 1.11 nm² by 25 Å, with a dipole correction. Its k-mesh is 2×2 shifted for structures and 3×3 for energies, which are extrapolated from a Gaussian smearing of 0.2 eV. Each energy had a search for lower electronic states. rev-vdW-DF2's also tested for a magnet, and the other methods have spin only where it found one. In a bond or a structure the slab's atoms are marked (s) and the layer's (l), and z is from the slab's highest atom under the layer alone. Atoms count as bonded within 1.22 times the sum of their covalent radii plus 0.1 Å, and hollows of different stacking aren't told apart. Wavenumbers are with the slab held still, so by the reduced mass the stretch of a bond to one of its atoms is too low, by up to about half where that atom is much the lighter. The layer is held still too, so the stretch of a heavy atom's bond to one of its light atoms can be several times too low. The layer's copies are spectators, and whatever the equation names is added to them. Every structure has that same count, which stay whole on the slab but are arranged anew, and its energy is taken against the layer alone, as its own search arranged it, which needn't be the lowest way. What is added can squeeze the spectators into the rest of a small cell, which can cost more than on a wide face at this coverage. Only a metal atom that is added, bare or in a complex, may bond to spectators, and not if one of its ligands is their like. Any other bond to one counts as another species, and so as another step. Whether such a layer would form, or last at a process's temperature, isn't tested here.", "the_layer_alone_in_rev-vdW-DF2": {"copies_by_their_bonds": {"O to 3 Mo": 7, "O to 4 Mo": 5, "O to 2 Mo": 3}}, "known_errors": ["Against 9 binding energies of H, O and small molecules on Ru, Rh and Ir, derived from measurements, the mean absolute error was 0.33 eV (29% of the mean size) in rev-vdW-DF2, 0.49 (43%) in r²SCAN+rVV10, 0.33 (29%) in optB88-vdW and 0.29 (25%) in RPBE. In rev-vdW-DF2, all of them were too strong. RPBE's error is mostly that of NH₃ and two alkanes, which it binds too weakly or not at all. In rev-vdW-DF2, 7 differences between them of over 0.2 eV (0.61 on average) were 25% off, and 100% had the right sign. So rev-vdW-DF2 missed our pass mark (0.2 eV and 25%, with differences under 50% off and 85% right in sign). Trends between faces are barely tested. No measured case had a halogen, a precursor or a large ligand, or was on Mo or a compound.", "That check is of clean faces. Among spectators only two values were checked, water's binding among O on Ru and CO's barrier to burning among O on Rh (with 0.44 of a layer, against the measured 0.5), and the mean absolute error was 0.18 eV (20% of the mean size) in rev-vdW-DF2, 0.33 (37%) in r²SCAN+rVV10, 0.18 (21%) in optB88-vdW and 0.27 (30%) in RPBE. These are too few for a pass.", "A lower arrangement may exist. A fragment that is no step's reactant has seldom had such a start.", "Of 161 random states and tops on covered faces, a search twice as long from another seed found one lower by over 0.1 eV for 29 (18%), by 1.12 eV at most, and only a higher one for 25. It found one for 1 of the 2 that had none.", "In 14 random cases with no spin in the narrower cells, VASP's r²SCAN+rVV10 gave the saddles' heights over their two ends within 0.008 eV of this program's on average (1.0% of their mean size), and 0.04 eV at worst."], "search": "The learned potential PET-MAD relaxed 68 starts, and then 32 changes to the lowest. Another learned potential relaxed the lowest again. DFT relaxed 5 of the proposed structures.", "reaction": "2 NH3(g) → NH2NH* + 1.5 H2(g)", "in_rev-vdW-DF2": {"bonded": "N to 2 Mo; N to 1 Mo", "bonded_on_the_clean_face": "N to 2 Mo; N to 1 Mo", "bonds_to_the_slab_Å": {"N1–Mo(s)": [2.15, 2.19], "N3–Mo(s)": [2.2]}, "own_bonds_Å": {"N1–H2": 1.03, "N1–N3": 1.43, "N3–H4": 1.02, "N3–H5": 1.03}, "bader_charge_e": -0.16, "bader_charges_e": {"N1": -0.73, "H2": 0.41, "N3": -0.7, "H4": 0.42, "H5": 0.43}, "work_function_eV": {"the_layer_alone": 6.08, "with_it": 5.04}, "wavenumbers_cm-1": "141 179 322 372 424 588 722 899 1058 1147 1408 1565 3336 3344 3445", "to_the_nearest_spectators_Å": ["N1–O(l) 2.61", "N3–O(l) 2.68", "N1–O(l) 2.72"], "structure_Å": "N1 0.00 0.00 1.58; H2 -0.61 -0.70 2.02; N3 -0.50 1.29 1.92; H4 -1.12 1.28 2.73; H5 0.25 1.99 2.01; Mo(s) 1.07 -1.04 -0.03; Mo(s) -0.98 0.79 -0.17; O(l) -0.41 -2.33 0.47; O(l) 0.47 2.34 -0.35; O(l) -2.43 -0.48 0.45"}, "run_times": ["a search for a fragment's layers with the learned potential PET-MAD (92 atoms): 1,956 s on 16 vCPUs (AMD EPYC).", "anneals by molecular dynamics, and relaxations with a learned potential, and not DFT (81 atoms): 141 s on one shared H100.", "relaxations with a learned potential, and not DFT, 2 runs (81 to 86 atoms): 2 s each on one shared H100.", "rev-vdW-DF2 relaxation of a slab in our DFT code, 10 runs (81 to 86 atoms): 57 to 230 s each on 16 vCPUs (AMD EPYC, Intel Xeon).", "rev-vdW-DF2 single point on a slab in our DFT code, with a search for lower electronic states, 5 runs (81 to 86 atoms): 31 to 1,128 s each on 16 vCPUs (AMD EPYC, Intel Xeon).", "a search for a fragment's poses with the learned potential PET-MAD (71 atoms): 134 s on 16 vCPUs (AMD EPYC).", "a search for a fragment's poses among spectators with the learned potential PET-MAD (86 atoms): 513 s on 16 vCPUs (Intel Xeon).", "r²SCAN+rVV10 single point on a slab in our DFT code, with a search for lower electronic states, 3 runs (81 to 86 atoms): 178 to 212 s each on 16 vCPUs (AMD EPYC, Intel Xeon).", "optB88-vdW single point on a slab in our DFT code, with a search for lower electronic states, 3 runs (81 to 86 atoms): 76 to 137 s each on 16 vCPUs (AMD EPYC, Intel Xeon).", "RPBE single point on a slab in our DFT code, with a search for lower electronic states, 3 runs (81 to 86 atoms): 50 to 116 s each on 16 vCPUs (AMD EPYC, Intel Xeon).", "rev-vdW-DF2 force constants of an adsorbate by finite differences in our DFT code (86 atoms): 759 s on 16 vCPUs (Intel Xeon)."]}